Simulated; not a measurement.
{"formula": "LiSmCu2P2", "space_group": "P-3m1", "property": "optical response and colour of a metal", "method": {"name": "r²SCAN", "program": "our DFT code", "known_error": "In our tests on 21 metals, its reflectance near 633 nm missed the measured one by 4 percentage points in the median, but by 19 to 28 in copper, TiN and AuAl₂, and in an earlier test by 38 in VN."}, "notes": ["The spectrum is that of independent particles, without local fields or spin–orbit coupling. The free electrons' damping isn't calculated, but taken as 0.1 eV. The transitions between bands are smeared by 0.1 eV, and their lifetimes, which would smooth peaks and dips, are left out.", "A reflectance is a flat surface's at normal incidence, and the colour is that of its mirror reflection in daylight. They and ε are means over polarisations. The film is free-standing and has that mean ε, and the sunlight is AM1.5G. The sphere is far smaller than the wavelength, and a value for a range is a mean over photon energy.", "r²SCAN puts the filled d bands of Cu too high, so any transitions from them begin too low, in a true metal by some tenths of an eV. The 4f electrons of Sm are held in the core, so every transition from or to them is missing.", "The lowest plasmon is taken as the first energy at which ε₁ rises through zero with an ε₂ under 2, or under 5 if that zero is sharp. The strongest peak of energy loss can lie far higher. Over 8 eV ε₁ often grazes zero, so the plasmon can be many eV wide, and another zero could have counted. Its energy hasn't been tested against measurement.", "The remaining notes are on the crystal's structure and ground state.", "Sm is calculated as trivalent, with its 4f electrons held in the core, so their moment and levels are left out. Its PAW file is pslibrary's, regenerated with an added f projector that was set by agreement with VASP."], "structure": {"cell": {"a": 3.991, "c": 6.677}, "sites": [["Li", "1a", 0, 0, 0], ["Sm", "1b", 0, 0, 0.5], ["Cu", "2d", "1/3", "2/3", 0.1643], ["P", "2d", "1/3", "2/3", 0.769]], "relaxed_in": "r²SCAN", "starting_structure": "a calculated one from the Materials Project"}, "values": {"unscreened_plasma_energy_of_free_electrons_eV": 2.07, "least_unscreened_plasma_energy_over_polarisations_eV": 1.96, "polarisation_of_plasmon_and_onset": "along c", "lowest_plasmon_eV": 16.43, "interband_onset_eV": null, "reflectance_percent": {"450 nm": 42, "550 nm": 41, "633 nm": 43, "650 nm": 43}, "permittivity_at_633_nm": {"ε1": 8.4, "ε2": 14}, "interband_ε2": {"0.5 eV": 3.3, "0.75 eV": 10, "1 eV": 14, "1.25 eV": 17, "1.5 eV": 16, "2 eV": 14, "3 eV": 13, "5 eV": 9.6}, "colour_CIELAB": {"L*": 70, "a*": 1, "b*": 0, "C*": 1}, "sunlight_absorbed_by_an_opaque_piece_percent": 56, "daylight_through_a_10_nm_film_percent": 32, "width_of_hyperbolic_range_eV": 0.0, "absorption_of_a_small_sphere_in_water_um2_per_um3": {"400 to 700 nm": 12, "700 to 1350 nm": 4.1}, "mean_interband_ε2_from_800_to_2500_nm": 13}, "ground_state": {"method": "r²SCAN", "program": "our DFT code", "energy_above_hull_meV_per_atom": 0, "magnetic_order_without_4f_moments": "none"}, "notes_on_the_results": {"notes": ["The free electrons' plasma energy is 2.07 eV (2.0 across c and 2.3 along c). The plasmon is given for light polarised along c, where the crystal conducts best. That polarisation's ε₁ first rises through zero at 0.39 eV, but with an ε₂ of 9.9 that is too damped to count as a plasmon. The lowest zero that is sharp, or has little loss, is the plasmon at 16.43 eV.", "Up to 8 eV, the mean ε₂ of the transitions between bands has local peaks of 17 at 1.2 eV and 8.7 at 7.2 eV. For light polarised along c, the ε₂ of the transitions between bands is already over 1 at 0.3 eV, the lowest energy that is looked at, so no onset is given. A clear window, in which it stays under 1 just above the plasmon, is looked for only where the plasmon lies under 5 eV.", "At 633 nm, depending on the polarisation, it reflects 44% across c and 40% along c, a contrast of 4 points.", "The absorption of a small sphere of it in water has no strong, clear peak between 0.5 and 5 eV, but rises to 45 μm² per μm³ by 5 eV. The sphere's plasmon needs ε₁ near −3.5 and a small ε₂.", "From 5.79 eV to 5.99 eV, ε₁ is negative for one polarisation and positive for another, and that is the widest of several such stretches. But to count as hyperbolic it has to be larger in size than ε₂ in both, and no such range is 0.05 eV wide. Within that stretch it comes nearest at 5.88 eV, where ε is −1.3 + 8.5i across c and 0.38 + 7.1i along c."]}, "run_times": {"this_property": ["Our DFT code, r²SCAN single point with independent-particle optics (6 atoms, 847 k-points, 34 empty bands): 15 min on 4 vCPUs (AMD EPYC)."]}}